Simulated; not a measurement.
{"formula": "RbTlOsF6", "space_group": "P312", "property": "magnetic ground state among collinear orders", "method": {"name": "r²SCAN", "program": "dft", "known_error": "On insulators without a U in our tests, it told rightly whether a magnet has a net moment or is an antiferromagnet in 124 of 135, missed measured ordered moments by 0.4 μB on average, and gave an order to 9 of 22 that really have none. Its competing phases and elements may have used any of our builds. Put on one zero, their energies agreed within 0.13 meV per atom in nine of ten, but about one magnetic run in fifty ended in another state."}, "notes": ["The moments are spins alone, and a site's is that within a sphere whose radius is about 0.4 of its atom's shortest bond. That holds only a third to three quarters of a 4d or 5d ion's spin.", "The values with spin–orbit coupling rest on a further run, with no atom moved and the spins started along c. All the others leave it out.", "The magnetic orders were compared without spin–orbit coupling, which is strong on Os, and can change which is lowest."], "caution": "Some of these results are doubtful; see the notes after them.", "structure": {"cell": {"a": 6.493, "c": 5.103}, "sites": [["Rb", "1a", 0, 0, 0], ["Tl", "1d", "1/3", "2/3", 0.5], ["Os", "1f", "2/3", "1/3", 0.5], ["F", "6l", 0.4131, 0.0846, 0.7114]], "relaxed_in": "r²SCAN", "starting_structure": "a calculated one from the Alexandria database"}, "values": {"magnetic_order": "antiferromagnetic", "kind_of_order_is_decided_in_this_method": false, "net_moment_μB_per_formula_unit": 0.0, "site_moments_μB": {"Os": [1.02, -1.02], "F": [0.07, -0.07, 0.03, -0.03]}, "with_spin_orbit": {"sizes_of_spin_moments_μB": {"Os": 0.94}}, "without_it_on_the_same_k_points": {"sizes_of_spin_moments_μB": {"Os": 1.02}}, "list_of_orders": [{"order": "the ground state's order (spins opposed in all of the Os–Os pairs at 4.98 Å and 2/3 at 6.54 Å)", "energy_meV_per_magnetic_atom": -0.3}, {"order": "spins opposed in all of the Os–Os pairs at 4.98 Å and 1/3 at 6.54 Å", "energy_meV_per_magnetic_atom": -0.2}, {"order": "spins opposed in all of the Os–Os pairs at 4.98 Å and none at 6.54 Å", "energy_meV_per_magnetic_atom": -0.1}, {"order": "spins opposed in none of the Os–Os pairs at 4.98 Å and 2/3 at 6.54 Å", "energy_meV_per_magnetic_atom": -0.1}, {"order": "parallel spins", "energy_meV_per_magnetic_atom": 0}]}, "ground_state": {"method": "r²SCAN", "program": "dft", "energy_above_hull_meV_per_atom": 78}, "notes_on_the_results": {"notes": ["By their coarse meshes of k-points, the list's energies can be several meV off.", "The lowest orders that were compared lie within 1 meV per magnetic atom of each other, so in this method the crystal would order only below about 10 K, if at all, unless other pairs of spins couple more strongly.", "The magnetic order is undecided, since the lowest states are too close to rank with confidence. One of them has a net moment of 2.0 μB per formula unit, and the values are for another. Spins are opposed in all of the Os–Os pairs at 5.10 Å and in 2/3 at 6.49 Å. The spins form alternating (101) layers, 3.8 Å apart.", "This is the lowest state found from six collinear starts. The list's distances and energies, per Os, are from rougher runs with fewer k-points, on the structure to which parallel spins first relaxed. With the two compared states relaxed and with the full k-points, this state lies 0.2 meV per Os below parallel spins. In the rougher runs, an opposed order at −0.3 meV per Os has a gap in r²SCAN that is 0.09 eV wider than parallel spins'. The list leaves out the state without moments, which lies at +928.", "Parallel spins gain 12.8 meV per Os by a distortion that changes the crystal's symmetry, to which an opposed order led, and the comparison allows for that.", "In its magnetic order, a distortion strains the crystal by up to 1.1% and shifts atoms by up to 0.07 Å, which is averaged out in the structure that is given. Before that averaging, Os has 6 F (2 at 1.94, 2 at 1.95 and 2 at 1.98 Å).", "Without a U, the gap in r²SCAN of a compound with moments on an open d shell can be several times too narrow."]}}